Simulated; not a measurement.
{"formula": "CsBa2Co2F11", "space_group": "I-4m2", "property": "magnetic ordering temperature, exchange couplings and magnons", "method": {"name": "r²SCAN+U (U = 2.3 eV on Co) fit to collinear orders' energies, with a classical Monte Carlo", "program": "The DFT code and UppASD 6.0.2", "known_error": "On oxides and fluorides with a U it was mostly too low, and came within a quarter of the measured ordering temperature for 7 of 9 in our first test but only 1 of 11 in a second, where it gave 0.1 to 2 times the measured one, and it was far too high for a ferromagnetic iodide."}, "notes": ["The couplings are from the energies of collinear orders, with the relaxed crystal held. 12 runs were made, in cells of up to 32 atoms. The k-meshes have 18 to 32 points.", "The magnons are from linear spin-wave theory without anisotropy.", "The Curie–Weiss temperature is much rougher than an ordering temperature, and can have the wrong sign where couplings compete.", "A coupling's neighbours are the number of such pairs that an atom of its first site has, on average.", "With the same couplings, quantum spins S would have mean-field and Curie–Weiss temperatures (S + 1)/S times as large as these classical ones.", "With a U the couplings and magnons may still be too strong. Classical spins order too low, which can hide that in the temperature.", "The remaining notes are on the crystal's structure and ground state.", "In our tests on five chlorides and bromides, the gap in r²SCAN with a U was up to 1.5 eV too narrow. We have tested no fluoride, whose gap may be several eV too narrow.", "r²SCAN+U can choose the wrong magnetic order, or give one to a crystal that really has none.", "With a U, an order of the d orbitals can distort a crystal far more than it really does."], "values": {"neel_temperature_K": 6.9, "mean_field_temperature_K": 113, "curie_weiss_temperature_K": -116, "model_keeps_the_order": true, "magnon_bandwidth_meV": 6.7, "fastest_magnon_speed_km_per_s": 4.0, "slowest_magnon_speed_km_per_s": 1.2, "mean_spins_with_what_they_induce_μB": {"Co": 4.0}, "chief_couplings": [{"pair": "Co–Co", "distance_Å": 3.85, "neighbours": 1, "spins": "opposed", "J_meV": -27.9}, {"pair": "Co–Co", "distance_Å": 5.74, "neighbours": 4, "spins": "opposed", "J_meV": -0.4}, {"pair": "Co–Co", "distance_Å": 5.94, "neighbours": 2, "spins": "parallel", "J_meV": -0.09}, {"pair": "Co–Co", "distance_Å": 5.94, "neighbours": 2, "spins": "parallel", "J_meV": -0.06}]}, "structure": {"cell": {"a": 5.939, "c": 15.53}, "sites": [["Cs", "2a", 0, 0, 0], ["Ba", "2c", 0, 0.5, 0.25], ["Ba", "2d", 0, 0.5, 0.75], ["Co", "4e", 0, 0, 0.3762], ["F", "2b", 0, 0, 0.5], ["F", "4e", 0, 0, 0.2498], ["F", "16j", 0.2232, 0.2278, 0.3665]], "relaxed_in": "r²SCAN+U (U = 2.3 eV on Co)", "starting_structure": "a calculated one, made by putting other elements into a structure from the Materials Project or the Crystallography Open Database and relaxing it with the learned potential PET-OMat"}, "ground_state": {"method": "r²SCAN+U", "program": "dft", "energy_above_hull_meV_per_atom": 0, "magnetic_order": "antiferromagnetic"}, "notes_on_the_results": {"notes": ["They are fitted to E = −Σ J e·e over pairs of unit vectors, so a positive J favours parallel spins. There are 5 couplings, out to 7.1 Å, which take in those of longer bonds. Of the couplings, 1 is too small to tell from none, and taken as none. The fit misses the energies by 0.02 meV per spin, where those energies span 30 meV per spin.", "All of one atom's couplings add up to: Co +29.2 meV. In such a sum each counts as positive where it favours this order. In the model, parallel spins lie 30 meV per spin above this order, with the structure held.", "In the model this order is stable against every small turn, so no spiral, canting or other order lies lower.", "The remaining notes are on the crystal's structure and ground state.", "The crystal's structure is within 0.1 Å of space group I4/mmm.", "The crystal's relaxation began in space group I4/mmm with 16 atoms in the primitive cell, and didn't keep that symmetry."]}, "run_times": {"this_property": ["r²SCAN+U single point, 2 runs (16 atoms, 32 k-points, spin-polarised): 36 to 55 s each on 4 vCPUs.", "r²SCAN+U single point, 10 runs (32 atoms, spin-polarised): from 22 s (18 k-points) to 81 s (3×3×3 k-mesh) on 16 vCPUs (Intel Xeon), summing to 7.1 min.", "UppASD, classical Heisenberg Monte Carlo temperature scan with the model's ground state and spin waves (2 spins and 9 couplings per cell, supercells of some thousands of spins): 14 s on 16 vCPUs (AMD EPYC).", "Together these used 2.1 vCPU-hours."]}}